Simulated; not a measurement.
{"formula": "Dy3Pd2Ga9", "space_group": "Immm", "property": "relaxed structure and formation energy", "method": {"name": "r²SCAN", "program": "our DFT code", "known_error": "On compounds of trivalent lanthanides with 4f in the core in our tests, it missed measured volumes by 1.5% and five formation enthalpies by 0.1 eV per atom on average. Its competing phases and elements may have used one too. Put on one zero, their energies agreed within 0.13 meV per atom in nine of ten, but about one magnetic run in fifty ended in another state."}, "notes": ["A learned potential took the relaxation's first steps, and DFT finished it. No distortion of lower symmetry was looked for, except any that an order of spins or orbitals brings, so the crystal may be unstable against one.", "The hull is built from a list of measured and predicted phases of these elements, in the same method. Most of those were relaxed by a learned potential and then loosely by DFT, which in a few left the potential's cell as it was.", "The states at the Fermi level are averaged over about 0.1 eV.", "A label such as Dy1 counts that element's sites, in the structure's order.", "Our list of phases has no other structure of this formula, so none was compared.", "Dy is calculated as trivalent, with its 4f electrons held in the core, so their moment and levels are left out. Its PAW file is pslibrary's, regenerated with an added f projector that was set by agreement with VASP.", "Holding 4f in the core leaves false steps in formation energy from one lanthanide to the next. The energy above the hull mostly cancels these steps. A frozen 4f shell overstates the lanthanides' contraction. In our r²SCAN tests against measured cells, insulators' volumes were typically 2% too large with Pr or Nd and 1 to 2% too small with Dy to Tm, against 0.5% too large with Y, La or Lu."], "values": {"formation_energy_eV_per_atom": -0.719, "energy_above_hull_meV_per_atom": 0, "band_gap_eV": 0.0, "states_at_fermi_level_per_eV_per_atom": 0.17, "unenhanced_sommerfeld_coefficient_mJ_per_K2_per_mol_of_atoms": 0.41, "density_g_per_cm3": 8.83, "volume_Å3_per_atom": 17.83, "magnetic_order_without_4f_moments": "none", "dimensions_of_bonding": 3, "is_polar": false, "nearest_neighbours_Å": {"Ga–Ga": 2.5, "Pd–Ga": 2.58, "Dy–Pd": 3.04, "Dy–Ga": 3.05}, "neighbours": {"Dy1": "12 Ga (8 at 3.15 and 4 at 3.16 Å)", "Dy2": "2 Pd at 3.04 Å and 12 Ga at 3.05 to 3.35 Å", "Pd": "8 Ga (2 at 2.58, 4 at 2.75 and 2 at 2.77 Å) and 2 Dy at 3.04 Å", "Ga1": "4 Ga at 2.69 Å, 4 Pd at 2.77 Å and 4 Dy at 3.25 Å [cuboctahedron]", "Ga2": "4 Ga (2 at 2.55 and 2 at 2.69 Å), 2 Pd at 2.75 Å and 4 Dy (2 at 3.05, 1 at 3.16 and 1 at 3.35 Å)", "Ga3": "4 Ga (1 at 2.50, 2 at 2.55 and 1 at 2.69 Å), 1 Pd at 2.58 Å and 4 Dy (2 at 3.06 and 2 at 3.15 Å)"}, "shortest_distances_of_other_pairs_Å": {"Pd–Pd": 3.57, "Dy–Dy": 3.78}, "lowest_mixture_of_other_formulas": [{"formula": "Dy6Pd5Ga17", "space_group": "C2/m", "share_of_atoms": 0.625, "formation_energy_eV_per_atom": -0.755, "structure_is_by_analogy": true}, {"formula": "Dy4PdGa12", "space_group": "Im-3m", "share_of_atoms": 0.247, "formation_energy_eV_per_atom": -0.656, "structure_is_from": "the Materials Project"}, {"formula": "Dy4Pd3Ga16", "space_group": "P4/mmm", "share_of_atoms": 0.128, "formation_energy_eV_per_atom": -0.617, "structure_is_from": "Alexandria"}], "energy_above_that_mixture_meV_per_atom": -7}, "structure": {"cell": {"a": 4.244, "b": 9.424, "c": 12.482}, "sites": [["Dy", "2a", 0, 0, 0], ["Dy", "4i", 0, 0, 0.3028], ["Pd", "4h", 0, 0.1892, 0.5], ["Ga", "2d", 0.5, 0, 0.5], ["Ga", "8l", 0, 0.2808, 0.138], ["Ga", "8l", 0, 0.3672, 0.3431]], "relaxed_in": "r²SCAN", "before_relaxation": {"source": "a calculated one from the Materials Project", "space_group": "Immm", "cell": {"a": 4.31, "b": 9.498, "c": 12.624}, "sites": [["Dy", "2a", 0, 0, 0], ["Dy", "4i", 0, 0, 0.3008], ["Pd", "4h", 0, 0.1833, 0.5], ["Ga", "2d", 0.5, 0, 0.5], ["Ga", "8l", 0, 0.2825, 0.1384], ["Ga", "8l", 0, 0.3665, 0.3442]]}}, "notes_on_the_results": {"notes": ["The formation energy is relative to hcp Dy (taken without spin, though weak 5d moments would lower it by about 20 meV per atom), fcc Pd (ferromagnetic in r²SCAN, unlike the real metal; the moments lower it by about 10 meV per atom) and α-Ga.", "The relaxed crystal is itself among the listed phases, one from the Materials Project, and the Materials Project or the COD lists a sample in its space group.", "No lower state came from starting with parallel spins.", "Its electrons could fill whole bands, but these overlap the next by at least 0.91 eV."]}, "run_times": {"relaxation_and_ground_state": ["Our DFT code, r²SCAN single point, 4 runs (14 atoms): from 14 s (135 k-points, light settings) to 28 s (135 k-points, spin-polarised, light settings) on 4 vCPUs (AMD EPYC), summing to 85 s.", "Our DFT code, r²SCAN single point (14 atoms, 400 k-points): 9 s on 16 vCPUs (AMD EPYC).", "Our DFT code, r²SCAN relaxation (14 atoms, 160 k-points, 5 steps): 13 s on 16 vCPUs (AMD EPYC).", "Our DFT code, r²SCAN single point with band energies (14 atoms, 288 k-points, bands at 166 k-points): 30 s on 16 vCPUs (Intel Xeon).", "Together these used 20 vCPU-minutes."]}}